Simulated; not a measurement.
{"material": "amorphous SiO₂/largely crystalline HfO₂ with an oxide layer of 50% Gd and 50% Ti", "family": "dipole layers between amorphous silica and largely crystalline hafnia", "design": {"dopant": "Gd", "codopant": "Ti", "share": 50}, "added_cations_1e14_per_cm2": {"Gd": 3.63, "Ti": 3.63}, "method": "Learned potentials made this structure. NEP89 quenched the two films, and PET-MAD relaxed them, and then, with every mass set to 25 u, melted the middle of the stack at 5000 K, held it at 3200 K for 4.5 ps, cooled it to 1400 K in 9 ps and then to 100 K, and relaxed it. r²SCAN in VASP at 420 eV (PAW, Γ point, dipole correction) then relaxed it for up to 12 steps, towards 0.12 eV/Å. Atoms tagged 0 stayed where the potentials put them, and those tagged 2 moved as one body. A threshold shift is the vacuum step of a blank, which is the same stack with a layer of HfO₂, less this stack's. The learned potential is poor for open 4f shells, so it melted Y in place of Gd, and only the DFT relaxation tells the two apart. There Gd is trivalent, with its 4f electrons held in the core, so their levels are left out of the gap. Our DFT code has no PAW file of Eu, Gd or Yb with 4f in the core, so VASP calculated these cells. The undoped ones are our DFT code's.", "check_against_measurements": "This method missed its check: for six elements, differences between mean shifts were 0.32 V off, where 0.25 was allowed and predicting no change gives 0.44. That supports a large change's direction, and not its size. The other quantities are unchecked. Measured with Gd alone, in other stacks: about −0.35 V from a cap of unknown dose, though +0.11 V without the gate's silicon overlayer (Caraveo-Frescas et al., Applied Physics Letters, 2012). Measured with Ti alone, in other stacks: about +0.25 V for 1 nm of its oxide (Maeng et al., Applied Physics Letters 96, 082905, 2010).", "limits": "There is no silicon channel, gate metal or fixed charge, and the layer was put at the interface by hand. The potentials have no explicit long-range electrostatics. PET-MAD's energies favour large dipoles more than r²SCAN's do, so it probably exaggerates differences between layers. The slab's free faces can set its gap. The melt's height is fixed by an assumed volume for each oxide, which the added thickness mostly repeats.", "note": "This is one small glass. Its step scatters from glass to glass by 0.6 to 1.2 V, depending on the layer, so only the mean of many is a prediction. A state's shares are of its weight inside VASP's PAW spheres, and another division would give other shares.", "zero_of_the_shifts": "The blank only adds HfO₂ to HfO₂, which should shift nothing, yet its vacuum step lies 0.26 ± 0.05 V from that of the stack with no layer, for an unknown cause. So the zero of these shifts is unsure by about that much, and those from the blank were mostly more negative than the measured ones.", "threshold_shift_of_all_cells_V": {"mean": -0.309, "standard_error": 0.072, "cells": 126, "mean_from_the_stack_with_no_layer": -0.04}, "r2SCAN": {"vacuum_step_hafnia_less_silica_eV": -0.45, "slab_gap_eV": 2.945, "highest_filled_state_shares": {"O": 0.94, "Si": 0.0, "Hf": 0.06, "Gd": 0.0, "Ti": 0.0}, "lowest_empty_state_shares": {"O": 0.11, "Si": 0.01, "Hf": 0.03, "Gd": 0.0, "Ti": 0.85}, "threshold_shift_V": -0.548, "largest_force_left_eV_per_angstrom": 0.111, "dopants": {"Gd": {"effective_coordination_number": 5.25, "oxygen_bond_angstrom": 2.3, "share_of_its_oxygens_on_Si": 0.5, "share_of_its_oxygens_on_Hf": 0.61}, "Ti": {"effective_coordination_number": 4.23, "oxygen_bond_angstrom": 1.877, "share_of_its_oxygens_on_Si": 0.19, "share_of_its_oxygens_on_Hf": 0.69}}, "Si_O_Si_bridges": 42, "oxygens_on_one_Si": 12, "O_O_bonds": 0}, "structure_from_the_learned_potentials": {"cell_angstrom": [10.5, 10.5, 29.0], "elements": "O O Si Si Si Si O Si O O O Si O O O O O O O O Si Si Si Si O O O O O O O Si O O O O O O Si O Si O O O Si Si Si Si O O Si Si Si O O O Si O O O O O O Si Si Si O O O O O O Hf O O O Hf O Hf O O Hf Hf O Hf O O O O Hf O Hf Hf O O O O O O O O O O O O O O O O Hf O O Hf Hf O Hf O O O O Hf Hf Hf O Hf Hf Hf Hf O O O O O O Hf O O O O Hf Hf O O Hf Gd Gd O O O O Ti O O O O O Ti O O O Ti O Ti Gd Gd O", "tags": "0100001111100111010100100100001000100110110110111110111110110001001100001121112222212221222111221122212121111112122221121212122112112221121121211111111111111111111111", "positions_angstrom": [[1.488, 1.186, 6.907], [4.046, 1.364, 10.143], [5.208, 3.607, 6.251], [2.001, 6.512, 8.472], [0.108, 1.765, 7.601], [2.524, 10.424, 6.681], [1.112, 4.237, 11.282], [8.438, 4.779, 14.942], [5.104, 2.853, 12.284], [7.476, 1.361, 12.532], [0.79, 3.322, 14.02], [10.142, 4.735, 7.901], [2.964, 9.984, 8.199], [8.679, 8.005, 10.278], [4.93, 0.296, 12.405], [10.4, 8.076, 12.118], [0.076, 7.246, 5.107], [5.475, 7.641, 13.954], [6.92, 10.474, 6.119], [6.83, 9.926, 13.882], [5.449, 0.636, 6.453], [6.545, 5.991, 6.392], [4.462, 5.663, 11.673], [3.738, 6.014, 6.116], [5.057, 3.62, 7.867], [6.74, 3.91, 9.807], [7.717, 6.801, 5.636], [5.443, 2.107, 5.774], [2.614, 6.814, 5.283], [1.752, 9.341, 5.749], [2.327, 7.272, 9.835], [5.653, 4.68, 8.93], [9.348, 0.839, 7.092], [1.266, 7.563, 7.475], [6.86, 9.659, 11.046], [9.539, 5.99, 7.08], [3.376, 6.123, 7.701], [4.346, 9.255, 9.984], [10.088, 4.303, 10.791], [9.103, 8.836, 6.222], [6.566, 0.026, 12.4], [0.333, 1.67, 9.227], [10.342, 3.314, 7.121], [0.292, 0.332, 11.696], [9.107, 7.232, 11.646], [9.23, 7.217, 6.036], [4.166, 1.607, 11.768], [6.638, 6.664, 13.521], [4.586, 5.206, 10.115], [9.434, 4.402, 9.309], [10.046, 1.274, 10.608], [4.172, 0.146, 9.078], [3.284, 8.265, 10.717], [9.519, 2.76, 11.215], [9.365, 5.602, 11.51], [2.276, 9.164, 11.591], [0.858, 9.407, 12.342], [7.96, 9.428, 8.316], [3.47, 4.837, 12.708], [8.814, 0.379, 10.141], [6.523, 4.466, 5.825], [3.907, 4.44, 5.688], [3.986, 0.092, 5.933], [8.048, 9.472, 9.931], [1.427, 7.761, 5.859], [8.323, 10.082, 6.89], [2.663, 1.923, 12.272], [4.113, 7.233, 11.659], [5.176, 6.732, 5.925], [1.083, 5.178, 8.512], [6.45, 5.825, 8.043], [5.37, 0.556, 8.072], [7.435, 1.547, 19.668], [4.398, 8.618, 19.097], [7.507, 4.281, 22.071], [0.694, 2.934, 17.985], [5.187, 9.355, 14.989], [1.754, 4.659, 16.286], [7.508, 8.062, 23.45], [0.512, 6.815, 21.868], [4.008, 4.286, 22.08], [5.758, 5.397, 22.354], [4.006, 8.064, 23.455], [9.635, 8.236, 19.491], [5.758, 0.153, 22.362], [0.508, 4.285, 22.08], [9.257, 1.516, 23.842], [7.657, 10.23, 18.417], [2.257, 1.52, 23.85], [4.007, 2.816, 23.474], [5.758, 1.518, 23.84], [0.302, 6.728, 19.833], [7.303, 4.751, 19.537], [2.444, 2.903, 19.856], [2.258, 9.213, 23.886], [2.258, 3.965, 23.893], [3.802, 3.058, 17.741], [9.897, 5.452, 15.204], [9.254, 3.961, 23.892], [0.51, 9.539, 22.07], [4.0, 1.567, 21.887], [5.608, 5.763, 20.251], [2.256, 6.77, 23.833], [5.462, 8.178, 16.67], [7.506, 1.563, 21.885], [3.423, 2.904, 14.808], [0.889, 0.146, 18.182], [4.805, 5.242, 15.4], [3.81, 0.398, 18.03], [4.564, 1.726, 16.376], [7.871, 7.309, 12.692], [3.996, 6.815, 21.869], [5.683, 9.936, 18.168], [0.509, 8.063, 23.455], [5.76, 9.209, 23.882], [2.258, 0.159, 22.368], [7.508, 9.536, 22.063], [0.666, 5.931, 18.089], [8.315, 3.14, 19.019], [4.006, 9.54, 22.07], [9.563, 9.674, 18.28], [0.507, 2.816, 23.474], [4.32, 1.99, 19.633], [9.259, 6.766, 23.822], [0.851, 1.619, 19.675], [9.258, 5.396, 22.354], [2.257, 5.403, 22.359], [3.897, 6.815, 19.82], [5.669, 0.338, 20.193], [5.761, 3.962, 23.892], [5.903, 1.62, 18.114], [2.31, 0.306, 20.218], [5.756, 6.768, 23.82], [0.509, 1.568, 21.887], [7.508, 2.814, 23.47], [2.262, 5.528, 20.149], [9.428, 0.71, 20.016], [9.256, 9.206, 23.88], [9.157, 5.501, 20.219], [0.15, 3.414, 16.017], [9.259, 0.153, 22.363], [2.234, 8.648, 17.032], [7.506, 6.809, 21.866], [2.266, 4.336, 18.249], [7.919, 1.674, 14.849], [7.21, 3.387, 11.745], [3.63, 0.139, 15.327], [6.089, 0.176, 16.196], [5.924, 2.666, 15.102], [8.55, 3.597, 16.087], [1.98, 3.54, 12.79], [6.704, 5.569, 17.78], [5.945, 3.119, 20.121], [3.866, 5.924, 17.959], [7.296, 5.953, 14.848], [8.18, 3.802, 13.666], [5.334, 6.221, 16.824], [2.02, 8.032, 19.724], [10.094, 1.434, 15.659], [10.091, 8.795, 16.573], [4.732, 3.823, 14.202], [5.936, 5.476, 12.522], [2.57, 9.419, 18.665], [1.247, 10.359, 15.795], [0.822, 6.867, 16.237], [1.045, 9.488, 13.914]]}, "structure_after_r2SCAN": {"cell_angstrom": [10.5, 10.5, 29.0], "elements": "O O Si Si Si Si O Si O O O Si O O O O O O O O Si Si Si Si O O O O O O O Si O O O O O O Si O Si O O O Si Si Si Si O O Si Si Si O O O Si O O O O O O Si Si Si O O O O O O Hf O O O Hf O Hf O O Hf Hf O Hf O O O O Hf O Hf Hf O O O O O O O O O O O O O O O O Hf O O Hf Hf O Hf O O O O Hf Hf Hf O Hf Hf Hf Hf O O O O O O Hf O O O O Hf Hf O O Hf Gd Gd O O O O Ti O O O O O Ti O O O Ti O Ti Gd Gd O", "tags": "0100001111100111010100100100001000100110110110111110111110110001001100001121112222212221222111221122212121111112122221121212122112112221121121211111111111111111111111", "positions_angstrom": [[1.488, 1.186, 6.907], [4.061, 1.336, 10.164], [5.208, 3.607, 6.251], [2.001, 6.512, 8.472], [0.108, 1.765, 7.601], [2.524, 10.424, 6.681], [1.19, 4.169, 11.266], [8.359, 5.032, 14.851], [5.082, 2.915, 12.172], [7.522, 1.422, 12.496], [0.728, 3.287, 13.95], [10.142, 4.735, 7.901], [2.964, 9.984, 8.199], [8.713, 7.987, 10.214], [5.013, 0.326, 12.457], [10.402, 8.098, 12.076], [0.076, 7.246, 5.107], [5.426, 7.865, 13.782], [6.92, 10.474, 6.119], [6.967, 9.931, 13.823], [5.449, 0.636, 6.453], [6.545, 5.991, 6.392], [4.42, 5.725, 11.593], [3.738, 6.014, 6.116], [5.057, 3.62, 7.867], [6.771, 3.912, 9.743], [7.717, 6.801, 5.636], [5.443, 2.107, 5.774], [2.614, 6.814, 5.283], [1.752, 9.341, 5.749], [2.313, 7.288, 9.823], [5.653, 4.68, 8.93], [9.348, 0.839, 7.092], [1.266, 7.563, 7.475], [6.894, 9.696, 11.006], [9.539, 5.99, 7.08], [3.376, 6.123, 7.701], [4.374, 9.251, 9.95], [10.169, 4.283, 10.792], [9.103, 8.836, 6.222], [6.672, 0.06, 12.372], [0.36, 1.66, 9.226], [10.342, 3.314, 7.121], [0.307, 0.346, 11.763], [9.137, 7.222, 11.587], [9.23, 7.217, 6.036], [4.188, 1.612, 11.781], [6.564, 6.83, 13.413], [4.582, 5.235, 10.063], [9.465, 4.376, 9.319], [10.092, 1.275, 10.628], [4.172, 0.146, 9.078], [3.276, 8.302, 10.669], [9.561, 2.75, 11.214], [9.477, 5.625, 11.468], [2.273, 9.217, 11.525], [0.879, 9.396, 12.332], [7.96, 9.428, 8.316], [3.413, 4.924, 12.587], [8.902, 0.335, 10.139], [6.523, 4.466, 5.825], [3.907, 4.44, 5.688], [3.986, 0.092, 5.933], [8.09, 9.463, 9.916], [1.427, 7.761, 5.859], [8.323, 10.082, 6.89], [2.674, 1.832, 12.302], [4.108, 7.289, 11.6], [5.176, 6.732, 5.925], [1.083, 5.178, 8.512], [6.45, 5.825, 8.043], [5.37, 0.556, 8.072], [7.408, 1.941, 19.37], [4.394, 8.994, 18.844], [7.484, 4.701, 21.752], [0.641, 3.334, 17.792], [5.154, 9.632, 14.758], [1.704, 4.91, 16.01], [7.484, 8.482, 23.131], [0.489, 7.236, 21.55], [3.984, 4.707, 21.762], [5.735, 5.818, 22.035], [3.982, 8.485, 23.137], [9.642, 8.623, 19.178], [5.734, 0.574, 22.044], [0.484, 4.706, 21.761], [9.234, 1.936, 23.524], [7.639, 10.633, 18.1], [2.233, 1.941, 23.531], [3.984, 3.237, 23.155], [5.734, 1.938, 23.521], [0.294, 7.108, 19.512], [7.288, 5.127, 19.304], [2.431, 3.29, 19.564], [2.234, 9.634, 23.568], [2.234, 4.386, 23.574], [3.766, 3.403, 17.459], [9.822, 5.714, 15.033], [9.23, 4.382, 23.573], [0.487, 9.96, 21.751], [3.976, 1.988, 21.568], [5.59, 6.16, 19.949], [2.233, 7.191, 23.515], [5.447, 8.524, 16.447], [7.483, 1.984, 21.566], [3.358, 3.156, 14.571], [0.888, 0.52, 17.933], [4.696, 5.554, 15.186], [3.806, 0.759, 17.767], [4.504, 2.04, 16.142], [7.851, 7.309, 12.566], [3.972, 7.236, 21.551], [5.667, 10.306, 17.922], [0.486, 8.484, 23.136], [5.736, 9.629, 23.563], [2.234, 0.579, 22.049], [7.484, 9.956, 21.745], [0.733, 6.371, 17.76], [8.301, 3.53, 18.776], [3.982, 9.961, 21.752], [9.548, 10.09, 18.011], [0.484, 3.236, 23.156], [4.296, 2.385, 19.356], [9.235, 7.186, 23.503], [0.833, 2.017, 19.412], [9.234, 5.817, 22.035], [2.234, 5.824, 22.04], [3.875, 7.198, 19.529], [5.652, 0.733, 19.894], [5.737, 4.383, 23.574], [5.89, 1.987, 17.818], [2.307, 0.716, 19.934], [5.732, 7.189, 23.502], [0.486, 1.988, 21.569], [7.484, 3.234, 23.152], [2.243, 5.918, 19.846], [9.404, 1.095, 19.723], [9.233, 9.627, 23.561], [9.156, 5.903, 19.908], [0.068, 3.728, 15.877], [9.236, 0.573, 22.044], [2.218, 9.027, 16.789], [7.482, 7.23, 21.548], [2.254, 4.721, 17.95], [7.853, 1.845, 14.892], [7.233, 3.44, 11.713], [3.605, 0.443, 15.086], [6.031, 0.518, 15.914], [5.89, 3.02, 14.949], [8.47, 3.878, 16.004], [2.046, 3.484, 12.84], [6.7, 5.9, 17.529], [5.917, 3.503, 19.821], [3.863, 6.285, 17.683], [7.184, 6.182, 14.789], [8.156, 4.062, 13.575], [5.341, 6.571, 16.575], [2.024, 8.406, 19.475], [9.977, 1.7, 15.653], [10.053, 9.189, 16.32], [4.727, 4.143, 14.042], [5.856, 5.564, 12.498], [2.553, 9.805, 18.429], [1.258, 10.731, 15.565], [0.763, 7.333, 15.853], [1.123, 9.345, 13.908]]}, "run_times": ["melt and quench of 2 cells with the learned potential PET-MAD, 64 runs (166 atoms): 3,699 to 5,642 s each on 4 vCPUs (AMD EPYC).", "r²SCAN relaxation in VASP, 128 runs (166 atoms): 1,316 to 18,866 s each on 16 vCPUs (AMD EPYC, Intel Xeon).", "HSE06 single point in VASP, 4 runs (166 atoms): 1,279 to 2,992 s each on 16 vCPUs (AMD EPYC, Intel Xeon)."]}